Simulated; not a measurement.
{"material": "amorphous SiO₂/largely crystalline HfO₂ with an oxide layer of 50% P and 50% Yb, at 3.6×10¹⁴ cations/cm²", "family": "thinner and thicker dipole layers between amorphous silica and largely crystalline hafnia", "design": {"dopant": "P", "codopant": "Yb", "share": 50, "cations": 4}, "added_cations_1e14_per_cm2": {"P": 1.81, "Yb": 1.81}, "method": "Learned potentials made this structure. NEP89 quenched the two films, and PET-MAD relaxed them, and then, with every mass set to 25 u, melted the middle of the stack at 5000 K, held it at 3200 K for 4.5 ps, cooled it to 1400 K in 9 ps and then to 100 K, and relaxed it. r²SCAN in VASP at 420 eV (PAW, Γ point, dipole correction) then relaxed it for up to 12 steps, towards 0.12 eV/Å. Atoms tagged 0 stayed where the potentials put them, and those tagged 2 moved as one body. A threshold shift is the vacuum step of a blank, which is the same stack with a layer of HfO₂, less this stack's. The learned potential is poor for open 4f shells, so it melted Lu in place of Yb, and only the DFT relaxation tells the two apart. There Yb is trivalent, with its 4f electrons held in the core, so their levels are left out of the gap. In trials with P alone, at eight cations a cell, no chain of bonds joined the silica to the hafnia in 3 of 16 cells. The shift of such a cell is that of two separate faces with the oxide between them, and not of a bonded gate stack. Our DFT code has no PAW file of Eu, Gd or Yb with 4f in the core, so VASP calculated these cells. The undoped ones are our DFT code's. The blank's layer has as many cations as this one. What HSE06 adds to the blank is taken from a blank with eight. No cell was tested for whether bonds still join the silica to the hafnia.", "check_against_measurements": "At this dose the method failed its check. With La, Al and Y, mean shifts from the blank were 0.165 V off, where predicting no shift gives 0.166, though the three came out in the measured order. From the stack with no layer, which wasn't the check's zero, they were 0.05 V off. The measured values were interpolated or scaled from other doses, and the other elements and quantities are unchecked at this one. No measured shift was compared for P. No measured shift was compared for Yb.", "limits": "There is no silicon channel, gate metal or fixed charge, and the layer was put at the interface by hand. The potentials have no explicit long-range electrostatics. PET-MAD's energies favour large dipoles more than r²SCAN's do, so it probably exaggerates differences between layers. The slab's free faces can set its gap. The melt's height is fixed by an assumed volume for each oxide, which the added thickness mostly repeats.", "note": "This is one small glass. Its step scatters from glass to glass by 0.6 to 1.2 V, depending on the layer, so only the mean of many is a prediction. A state's shares are of its weight inside VASP's PAW spheres, and another division would give other shares.", "zero_of_the_shifts": "The blank only adds HfO₂ to HfO₂, which should shift nothing, yet its vacuum step lies 0.21 ± 0.05 V from that of the stack with no layer, for an unknown cause. So the zero of these shifts is unsure by about that much, and those from the blank were mostly more negative than the measured ones. This layer's mean shift is negative from the blank and positive from the stack with no layer, so the calculation doesn't show which way it moves a threshold.", "threshold_shift_of_all_cells_V": {"mean": -0.205, "standard_error": 0.078, "cells": 126, "mean_from_the_stack_with_no_layer": 0.014}, "r2SCAN": {"vacuum_step_hafnia_less_silica_eV": -2.66, "slab_gap_eV": 1.479, "highest_filled_state_shares": {"O": 0.97, "Si": 0.03, "Hf": 0.0, "P": 0.0, "Yb": 0.0}, "lowest_empty_state_shares": {"O": 0.13, "Si": 0.0, "Hf": 0.87, "P": 0.0, "Yb": 0.0}, "threshold_shift_V": 0.58, "largest_force_left_eV_per_angstrom": 0.082, "dopants": {"P": {"effective_coordination_number": 3.93, "oxygen_bond_angstrom": 1.534, "share_of_its_oxygens_on_Si": 0.0, "share_of_its_oxygens_on_Hf": 0.75}, "Yb": {"effective_coordination_number": 4.93, "oxygen_bond_angstrom": 2.208, "share_of_its_oxygens_on_Si": 0.55, "share_of_its_oxygens_on_Hf": 0.55}}, "Si_O_Si_bridges": 43, "oxygens_on_one_Si": 10, "O_O_bonds": 0}, "structure_from_the_learned_potentials": {"cell_angstrom": [10.5, 10.5, 28.0], "elements": "O O O O O Si O Si O O O O Si O Si O Si O Si O O O O Si O Si Si Si O Si O O O Si O Si Si O Si Si O O Si O O Si O Si O O O O O O O Si Si O O O O Si O O O O O O Si O O Si O Hf O O O O Hf Hf O O Hf O O Hf O O Hf O Hf O O O O O Hf O Hf O O O O O O O Hf O O O Hf Hf Hf O O Hf O Hf Hf O O O Hf Hf Hf O O O O O O Hf Hf Hf O O Hf O O O O O O Hf O O P O O P O Yb O O O Yb", "tags": "000101110101011001100000000101101110000000101101110011000101111110111101122221211211221121212222121122221221211221121212221111222112111211111212111111111111", "positions_angstrom": [[1.98, 3.914, 7.791], [7.871, 2.614, 7.909], [5.545, 5.747, 6.413], [5.198, 8.018, 10.175], [4.013, 0.08, 5.833], [2.427, 2.16, 11.201], [3.494, 5.5, 10.195], [0.914, 4.73, 11.507], [9.98, 6.447, 5.031], [8.946, 2.799, 12.911], [4.756, 4.007, 8.181], [7.403, 0.2, 12.183], [0.583, 4.335, 8.521], [7.079, 9.744, 9.684], [4.12, 8.75, 11.116], [0.914, 9.46, 8.771], [7.845, 2.907, 6.294], [1.261, 3.181, 11.664], [2.085, 10.426, 9.344], [8.814, 4.104, 5.773], [8.344, 1.584, 5.459], [6.611, 7.559, 8.09], [1.002, 4.284, 5.378], [5.262, 9.753, 6.449], [1.362, 9.98, 6.257], [8.335, 0.04, 5.981], [10.143, 5.045, 5.872], [7.023, 3.494, 16.116], [5.351, 8.254, 5.826], [5.94, 4.5, 11.951], [3.055, 2.012, 15.587], [2.798, 0.661, 8.085], [10.038, 5.048, 12.357], [8.258, 10.266, 10.718], [3.158, 1.583, 12.514], [9.176, 7.733, 5.67], [5.084, 4.227, 6.611], [10.095, 8.07, 6.967], [2.203, 3.553, 6.203], [0.196, 9.522, 7.322], [6.27, 3.27, 6.043], [4.989, 9.603, 8.036], [6.222, 9.926, 13.029], [9.394, 0.018, 7.236], [8.67, 1.21, 10.06], [4.363, 4.192, 9.701], [2.123, 1.965, 5.898], [3.453, 6.045, 11.738], [9.367, 9.258, 11.089], [5.825, 4.447, 10.346], [6.756, 10.362, 6.32], [8.835, 9.25, 5.052], [3.316, 7.627, 11.918], [4.898, 9.669, 12.182], [10.26, 2.956, 8.694], [2.582, 0.539, 6.485], [6.294, 7.138, 6.543], [3.13, 9.58, 10.206], [7.734, 7.048, 5.862], [4.794, 5.531, 12.484], [8.583, 3.762, 10.407], [8.712, 4.069, 11.996], [7.415, 4.957, 12.42], [2.019, 5.554, 12.361], [1.597, 1.078, 10.35], [10.331, 5.324, 7.474], [3.539, 2.911, 10.267], [0.758, 5.103, 9.943], [8.79, 2.588, 9.27], [5.834, 0.591, 14.125], [3.7, 4.014, 5.795], [6.024, 8.761, 8.999], [6.38, 3.13, 14.719], [1.768, 7.359, 21.441], [5.265, 0.676, 22.969], [0.017, 0.99, 21.142], [5.264, 3.483, 22.906], [6.856, 8.683, 13.835], [8.768, 2.109, 21.436], [8.243, 8.542, 15.2], [8.455, 2.703, 16.076], [1.765, 0.677, 22.964], [5.085, 1.032, 17.977], [10.241, 5.128, 17.029], [5.269, 8.736, 22.915], [5.269, 7.36, 21.445], [10.341, 8.235, 16.889], [3.171, 1.95, 18.245], [3.518, 10.025, 22.54], [1.887, 7.651, 19.282], [0.019, 10.027, 22.538], [8.622, 2.392, 19.051], [3.517, 0.991, 21.148], [8.768, 5.924, 22.966], [5.263, 5.923, 22.968], [7.022, 8.768, 20.963], [1.983, 0.793, 17.087], [0.017, 6.243, 21.146], [8.798, 1.063, 17.421], [5.202, 10.198, 19.412], [1.766, 5.923, 22.962], [3.517, 6.244, 21.146], [1.764, 3.484, 22.901], [7.017, 6.244, 21.153], [5.302, 2.451, 19.44], [3.511, 3.513, 20.951], [0.015, 4.772, 22.531], [1.588, 10.127, 18.671], [0.017, 8.764, 20.96], [8.616, 4.948, 19.005], [10.299, 3.767, 18.565], [3.514, 4.773, 22.532], [5.266, 2.109, 21.439], [0.277, 1.906, 17.502], [3.332, 4.26, 16.796], [7.019, 10.026, 22.544], [6.142, 2.751, 17.268], [1.766, 2.108, 21.433], [7.031, 9.028, 18.819], [1.771, 8.734, 22.91], [8.766, 3.485, 22.905], [0.012, 3.514, 20.948], [8.614, 6.298, 17.419], [3.555, 3.874, 18.813], [0.138, 8.753, 18.894], [9.077, 10.07, 18.743], [7.016, 3.518, 20.953], [7.018, 0.994, 21.155], [8.769, 8.736, 22.918], [5.184, 5.012, 19.024], [1.469, 7.206, 15.291], [7.016, 4.774, 22.537], [6.787, 3.941, 18.932], [3.626, 8.846, 18.902], [8.789, 7.576, 19.208], [8.772, 0.677, 22.966], [4.563, 2.183, 13.744], [1.633, 4.197, 19.085], [3.79, 10.087, 17.251], [5.298, 7.757, 19.136], [3.745, 3.96, 14.35], [3.526, 8.767, 20.959], [6.899, 0.205, 17.608], [8.769, 7.363, 21.446], [5.63, 2.964, 12.346], [10.156, 8.664, 14.424], [2.832, 3.598, 15.516], [1.38, 3.885, 15.209], [7.163, 4.928, 16.876], [0.686, 8.485, 15.541], [8.647, 0.053, 15.581], [7.904, 1.579, 14.124], [1.472, 9.771, 15.765], [7.435, 8.06, 17.032], [8.817, 6.56, 15.345], [0.162, 5.566, 14.835]]}, "structure_after_r2SCAN": {"cell_angstrom": [10.5, 10.5, 28.0], "elements": "O O O O O Si O Si O O O O Si O Si O Si O Si O O O O Si O Si Si Si O Si O O O Si O Si Si O Si Si O O Si O O Si O Si O O O O O O O Si Si O O O O Si O O O O O O Si O O Si O Hf O O O O Hf Hf O O Hf O O Hf O O Hf O Hf O O O O O Hf O Hf O O O O O O O Hf O O O Hf Hf Hf O O Hf O Hf Hf O O O Hf Hf Hf O O O O O O Hf Hf Hf O O Hf O O O O O O Hf O O P O O P O Yb O O O Yb", "tags": "000101110101011001100000000101101110000000101101110011000101111110111101122221211211221121212222121122221221211221121212221111222112111211111212111111111111", "positions_angstrom": [[1.98, 3.914, 7.791], [7.871, 2.614, 7.909], [5.545, 5.747, 6.413], [5.15, 8.0, 10.159], [4.013, 0.08, 5.833], [2.368, 2.165, 11.191], [3.477, 5.53, 10.187], [0.864, 4.72, 11.518], [9.98, 6.447, 5.031], [8.892, 2.83, 13.068], [4.756, 4.007, 8.181], [7.378, 0.158, 12.222], [0.583, 4.335, 8.521], [7.083, 9.677, 9.742], [4.081, 8.731, 11.107], [0.914, 9.46, 8.771], [7.845, 2.907, 6.294], [1.199, 3.167, 11.702], [2.07, 10.433, 9.342], [8.814, 4.104, 5.773], [8.344, 1.584, 5.459], [6.611, 7.559, 8.09], [1.002, 4.284, 5.378], [5.262, 9.753, 6.449], [1.362, 9.98, 6.257], [8.335, 0.04, 5.981], [10.143, 5.045, 5.872], [6.826, 3.268, 16.132], [5.351, 8.254, 5.826], [5.878, 4.447, 11.956], [2.855, 1.773, 15.618], [2.798, 0.661, 8.085], [9.983, 5.018, 12.38], [8.286, 10.221, 10.74], [3.113, 1.549, 12.483], [9.176, 7.733, 5.67], [5.084, 4.227, 6.611], [10.095, 8.07, 6.967], [2.203, 3.553, 6.203], [0.196, 9.522, 7.322], [6.27, 3.27, 6.043], [4.989, 9.603, 8.036], [6.191, 9.851, 13.027], [9.394, 0.018, 7.236], [8.637, 1.169, 10.042], [4.323, 4.207, 9.689], [2.123, 1.965, 5.898], [3.408, 6.024, 11.746], [9.418, 9.293, 11.191], [5.783, 4.442, 10.355], [6.756, 10.362, 6.32], [8.835, 9.25, 5.052], [3.313, 7.606, 11.944], [4.872, 9.649, 12.17], [10.26, 2.956, 8.694], [2.582, 0.539, 6.485], [6.294, 7.138, 6.543], [3.099, 9.593, 10.226], [7.734, 7.048, 5.862], [4.711, 5.437, 12.523], [8.571, 3.679, 10.464], [8.661, 4.027, 12.038], [7.349, 4.902, 12.438], [1.977, 5.536, 12.36], [1.554, 1.092, 10.324], [10.331, 5.324, 7.474], [3.468, 2.954, 10.276], [0.734, 5.082, 9.955], [8.792, 2.551, 9.269], [5.801, 0.5, 14.151], [3.7, 4.014, 5.795], [6.013, 8.747, 9.009], [6.332, 2.995, 14.665], [1.6, 7.079, 21.429], [5.097, 0.396, 22.957], [-0.151, 0.709, 21.13], [5.096, 3.203, 22.895], [6.781, 8.58, 13.83], [8.6, 1.829, 21.424], [8.111, 8.32, 15.221], [8.24, 2.435, 16.199], [1.597, 0.396, 22.952], [4.921, 0.77, 17.971], [10.048, 4.855, 17.031], [5.101, 8.456, 22.903], [5.1, 7.08, 21.433], [10.156, 7.991, 16.908], [3.003, 1.666, 18.285], [3.35, 9.744, 22.528], [1.717, 7.397, 19.297], [-0.149, 9.746, 22.526], [8.463, 2.116, 19.082], [3.349, 0.71, 21.137], [8.6, 5.644, 22.954], [5.094, 5.642, 22.956], [6.853, 8.488, 20.952], [1.829, 0.535, 17.083], [-0.151, 5.962, 21.135], [8.659, 0.782, 17.452], [5.029, 9.916, 19.396], [1.598, 5.642, 22.95], [3.349, 5.963, 21.134], [1.596, 3.203, 22.889], [6.848, 5.964, 21.141], [5.164, 2.153, 19.436], [3.342, 3.232, 20.939], [-0.154, 4.492, 22.519], [1.396, 9.864, 18.658], [-0.151, 8.483, 20.948], [8.44, 4.672, 19.009], [10.111, 3.494, 18.554], [3.345, 4.493, 22.521], [5.098, 1.828, 21.428], [0.113, 1.633, 17.504], [3.112, 4.0, 16.829], [6.85, 9.746, 22.533], [5.849, 2.533, 17.213], [1.598, 1.828, 21.421], [6.875, 8.784, 18.82], [1.602, 8.454, 22.898], [8.598, 3.204, 22.893], [-0.156, 3.234, 20.936], [8.438, 6.039, 17.43], [3.37, 3.59, 18.807], [-0.023, 8.489, 18.9], [8.904, 9.792, 18.777], [6.847, 3.237, 20.942], [6.849, 0.714, 21.143], [8.601, 8.455, 22.906], [5.012, 4.71, 19.065], [1.295, 6.928, 15.356], [6.847, 4.494, 22.526], [6.612, 3.661, 18.929], [3.476, 8.576, 18.899], [8.631, 7.299, 19.22], [8.604, 0.397, 22.954], [4.546, 2.078, 13.683], [1.446, 3.887, 19.086], [3.619, 9.839, 17.264], [5.126, 7.486, 19.158], [3.65, 3.735, 14.423], [3.358, 8.486, 20.947], [6.753, -0.014, 17.661], [8.6, 7.082, 21.434], [5.575, 2.893, 12.305], [10.01, 8.386, 14.447], [2.673, 3.347, 15.524], [1.248, 3.674, 15.157], [6.982, 4.682, 16.919], [0.526, 8.216, 15.57], [8.537, -0.189, 15.628], [7.9, 1.423, 14.13], [1.308, 9.497, 15.8], [7.276, 7.837, 17.053], [8.633, 6.325, 15.384], [-0.031, 5.315, 14.828]]}, "run_times": ["melt and quench of 2 cells with the learned potential PET-MAD, 64 runs (156 atoms): 1,892 to 5,159 s each on 4 vCPUs (AMD EPYC, Intel Xeon).", "r²SCAN relaxation in VASP, 128 runs (156 atoms): 728 to 9,802 s each on 16 vCPUs (AMD EPYC, Intel Xeon).", "HSE06 single point in VASP, 4 runs (156 atoms): 1,035 to 1,265 s each on 16 vCPUs (AMD EPYC, Intel Xeon)."]}